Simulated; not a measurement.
{"material": "amorphous B₅₅Si₂₄Y₂₁ oxide", "family": "silicate glasses and oxynitrides", "design": {"base": "B", "second": "Y", "second_percent": 21, "third": "Si", "third_percent": 24, "fourth": null, "fourth_percent": 0, "nitrogen": 0}, "nominal_atomic_percent": {"B": 20.99, "O": 61.83, "Si": 9.16, "Y": 8.02}, "method": "The learned potential PET-MAD-S 1.6 cooled 6 melts of about 99 atoms (starting temperature 3600 to 4300 K) at 98 to 120 K/ps, with its pressure corrected to DFT's, to 45% of their starting temperature, and then to 300 K in a few ps. r²SCAN+rVV10 then relaxed each glass's atoms and volume at 0 K. Springs kept the hot anions from pairing. So fast a quench leaves more disorder than a real glass has, and the composition may really crystallise or unmix. VASP then calculated the cells in r²SCAN+rVV10 at one k-point, without spin. A cell counts as relaxed if no force is over 0.15 eV/Å. A learned potential proposes how the ions follow a strain or a field, and directions in which it slides are pinned. That can leave one cell's modulus a fifth too high. The moduli are Voigt's averages, an upper bound. Neighbours are counted within 1.32 times the cation's usual distance to its three nearest anions, and their means are over the cations. The mean bond length averages each kind of bond's median. The formation energy is from the elements' crystals and molecules, whose runs had their own cutoff and k-meshes, with no correction. The electrons' responses are plain r²SCAN's. The spectrum is of independent electrons on a finer mesh, with the empty bands raised by HSE06's shift. Tauc's line is fitted where α is 30,000 to 200,000 per cm, and no gap is given where it ends well below the cells' lowest transitions. The index is at 633 nm, from ε∞ in a finite field, with that spectrum's dispersion.", "check_against_measurements": {"summary": "Against measurements on dense films and bulk glasses of oxides and oxynitrides, this method's mean error, and its root-mean-square error in a change, were: density 1% low and 5% (45 cases); Young's modulus 18% low and 21% (29 cases); index 1% high and 3% (34 cases); dielectric constant κ 3% low and 37% (76 cases); Tauc gap 13% low and 23% (31 cases, and 1 with no value). Over amorphous materials of all sorts, they were 1% high and 2% for 50 bond lengths, and 1% high and 13% for 53 coordination numbers. No formation energy or thermal conductivity was compared.", "properties": {"density": {"bar": "met", "least_change_taken_as_resolved": "12%"}, "Young's modulus": {"bar": "missed, with an error in a change of 21% (23% among films), against a bar of 11% and 64% for predicting no change", "least_change_taken_as_resolved": "26%"}, "refractive index": {"bar": "missed, with an error in a change of 4.1% among films, against a bar of 3.5% and 19% for predicting no change", "least_change_taken_as_resolved": "7%"}, "dielectric constant κ": {"bar": "missed, with an error in a change of 37% (45% among films), against a bar of 15% and 90% for predicting no change", "least_change_taken_as_resolved": "57%"}, "Tauc gap": {"bar": "missed, with an error in a change of 23%, against a bar of 9% and 39% for predicting no change", "least_change_taken_as_resolved": "26%"}, "mean bond length": {"bar": "missed, with an error in a change of 2.7% among films, against a bar of 2% and 22% for predicting no change", "least_change_taken_as_resolved": "4%"}, "mean coordination number": {"bar": "missed, with an error in a change of 13% (15% among films), against a bar of 10% and 69% for predicting no change", "least_change_taken_as_resolved": "17%"}}}, "density_g_per_cm3": {"mean": 2.972, "standard_error": 0.057, "cells": 6}, "youngs_modulus_gpa": {"mean": 68.795, "standard_error": 6.094, "cells": 6}, "refractive_index": {"mean": 1.632, "standard_error": 0.017, "cells": 4}, "static_dielectric_constant": {"mean": 6.918, "standard_error": 0.45, "cells": 4}, "tauc_gap_ev": {"mean": 6.783, "standard_error": 0.056, "cells": 4}, "mean_coordination": {"mean": 4.088, "standard_error": 0.024, "cells": 6}, "mean_bond_length_angstrom": {"mean": 1.771, "standard_error": 0.004, "cells": 6}, "formation_energy_ev_per_atom": {"mean": -2.928, "standard_error": 0.004, "cells": 6}, "reuss_lower_bound_on_youngs_modulus_gpa": 56.449, "neighbours": {"B": {"O": {"number": 3.081, "median_distance_angstrom": 1.376}}, "O": {"B": {"number": 1.044, "median_distance_angstrom": 1.376}, "Si": {"number": 0.598, "median_distance_angstrom": 1.624}, "Y": {"number": 0.883, "median_distance_angstrom": 2.337}}, "Si": {"O": {"number": 4.056, "median_distance_angstrom": 1.624}}, "Y": {"O": {"number": 6.729, "median_distance_angstrom": 2.337}}}, "spectrum": {"note": "Near and below the gap it includes the defect states that so fast a quench leaves.", "photon_energy_ev": [5.8, 6.3, 6.8, 7.3, 7.8, 8.3, 8.8, 9.3, 9.8], "epsilon_2": [0.0, 0.001, 0.028, 0.17, 0.491, 1.069, 1.524, 1.971, 2.356]}, "notes_on_the_results": {"remarks": ["HSE06's highest filled and lowest empty levels at Γ, which may be a defect's, lie 6.70, 5.89, 6.49, 6.41 eV apart in the cells. It puts the six levels on each side of the gap 1.22 eV further apart, on average, than r²SCAN does.", "Tauc's line is fitted to the cells' mean r²SCAN spectrum of independent electrons, raised by that much, where α is 30,000 to 200,000 cm⁻¹. α first reaches 10,000 cm⁻¹ at 6.95 eV and 100,000 cm⁻¹ at 7.85 eV.", "The cells' own indices are 1.633, 1.583, 1.652, 1.657, and those cells' mean density is 2.987 g/cm³."]}, "run_times": ["melt and quench on the learned potential PET-MAD-S 1.6 (with VASP's single points, to correct its pressure), 6 runs (97 to 102 atoms): 6,422 to 9,020 s each on 4 vCPUs (AMD EPYC).", "r²SCAN+rVV10 relaxation in VASP, 6 runs (97 to 102 atoms): 378 to 991 s each on 16 vCPUs (AMD EPYC, Intel Xeon).", "r²SCAN response to a field in VASP, 4 runs (97 to 102 atoms): 1,168 to 2,226 s each on 16 vCPUs (AMD EPYC).", "r²SCAN+rVV10 force constants in VASP, 4 runs (97 to 102 atoms): 418 to 578 s each on 16 vCPUs (AMD EPYC, Intel Xeon).", "r²SCAN+rVV10 elastic constants in VASP, 6 runs (97 to 102 atoms): 683 to 1,179 s each on 16 vCPUs (AMD EPYC, Intel Xeon).", "HSE06 levels in VASP, 4 runs (97 to 102 atoms): 110 to 182 s each on 16 vCPUs (AMD EPYC, Intel Xeon).", "r²SCAN optical spectrum in VASP, 4 runs (97 to 102 atoms): 380 to 589 s each on 16 vCPUs (AMD EPYC, Intel Xeon).", "r²SCAN response to a field in VASP (again, by damped steps, as the Born charges had missed their sum rule) (102 atoms): 1,980 s on 16 vCPUs (Intel Xeon)."]}